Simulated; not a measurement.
{"formula": "Y2Mg7", "space_group": "R-3m", "property": "relaxed structure and formation energy", "method": {"name": "r²SCAN", "program": "dft", "known_error": "On alloys and other crystals with few anions or none in our tests, it missed measured formation enthalpies by 0.05 eV per atom and volumes by 1.5% on average. Its competing phases and elements may have used any of our builds. Put on one zero, their energies agreed within 0.13 meV per atom in nine of ten, but about one magnetic run in fifty ended in another state."}, "notes": ["A learned potential took the relaxation's first steps, and DFT finished it. No distortion of lower symmetry was looked for, except any that an order of spins or orbitals brings, so the crystal may be unstable against one.", "The hull is built from a list of measured and predicted phases of these elements, in the same method. Most of those were relaxed by a learned potential and then loosely by DFT, which in a few left the potential's cell as it was.", "In our tests the cohesive energies of 22 transition metals missed by 0.4 eV per atom on average, and a compound carries its elements' errors in proportion.", "The states at the Fermi level are averaged over about 0.1 eV.", "A label such as Y1 counts that element's sites, in the structure's order.", "The formation energy is relative to hcp Y (ferromagnetic in r²SCAN, unlike the real metal; the moments lower that metal by about 40 meV per Y atom) and hcp Mg."], "caution": "Some of these results are doubtful; see the notes after them.", "structure": {"cell": {"a": 6.01, "c": 43.753}, "sites": [["Y", "6c", 0, 0, 0.349], ["Y", "6c", 0, 0, 0.4439], ["Mg", "3a", 0, 0, 0], ["Mg", "6c", 0, 0, 0.1107], ["Mg", "6c", 0, 0, 0.2221], ["Mg", "9d", 0.5, 0, 0.5], ["Mg", "18h", 0.1644, 0.8356, 0.7217]], "relaxed_in": "r²SCAN", "before_relaxation": {"source": "a calculated one from the Alexandria database", "space_group": "R-3m", "cell": {"a": 6.016, "c": 43.839}, "sites": [["Y", "6c", 0, 0, 0.3488], ["Y", "6c", 0, 0, 0.4434], ["Mg", "3a", 0, 0, 0], ["Mg", "6c", 0, 0, 0.1106], ["Mg", "6c", 0, 0, 0.2222], ["Mg", "9d", 0.5, 0, 0.5], ["Mg", "18h", 0.1642, 0.8358, 0.7216]]}}, "values": {"formation_energy_eV_per_atom": -0.042, "energy_above_hull_meV_per_atom": 50, "cohesive_energy_eV_per_atom": 2.29, "band_gap_eV": 0.0, "states_at_fermi_level_per_eV_per_atom": 0.67, "unenhanced_sommerfeld_coefficient_mJ_per_K2_per_mol_of_atoms": 1.59, "density_g_per_cm3": 2.53, "volume_Å3_per_atom": 25.34, "magnetic_order": "antiferromagnetic", "kind_of_order_is_decided_in_this_method": false, "net_moment_μB_per_formula_unit": 0.0, "dimensions_of_bonding": 3, "is_polar": false, "nearest_neighbours_Å": {"Mg–Mg": 2.96, "Y–Mg": 3.46}, "neighbours": {"Y1": "12 Mg (6 at 3.46 and 6 at 3.54 Å) and 4 Y (3 at 3.73 and 1 at 4.15 Å)", "Y2": "18 Mg (6 at 3.47, 6 at 3.86 and 6 at 3.88 Å) and 1 Y at 4.15 Å", "Mg1": "6 Mg at 2.98 Å and 6 Y at 3.54 Å [icosahedron]", "Mg2 and Mg3": "9 Mg (6 at 2.98 to 3.00 and 3 at 3.47 Å) and 3 Y at 3.47 Å", "Mg4": "8 Mg (2 at 2.98 and 6 at 3.00 Å) and 4 Y at 3.88 Å [icosahedron]", "Mg5": "7 Mg at 2.96 to 3.05 Å and 5 Y (2 at 3.46, 1 at 3.54 and 2 at 3.86 Å) [icosahedron]"}, "lowest_mixture_of_other_formulas": [{"formula": "YMg3", "space_group": "Fm-3m", "share_of_atoms": 0.803, "formation_energy_eV_per_atom": -0.097, "structure_is_from": "the Materials Project"}, {"formula": "Y5Mg41", "space_group": "I4/m", "share_of_atoms": 0.197, "formation_energy_eV_per_atom": -0.043, "structure_is_by_analogy": true}], "energy_above_that_mixture_meV_per_atom": 45}, "notes_on_the_results": {"notes": ["The crystal lies 50 meV per atom above another structure of this formula, one built by analogy with a form of Y₂Ag₇, in space group Cmcm. That structure has a formation energy of −0.092 eV per atom and 24.9 Å³ per atom, and is listed with 18 atoms in its primitive cell. On its own mesh of k-points, that structure's gap is zero in r²SCAN.", "The relaxed crystal is itself among the listed phases, one from Alexandria.", "The magnetic order is undecided, since the lowest states are too close to rank with confidence. Only some starts reach its moments, and DFT often gives such a metal moments that the real one lacks, so this one's may not be real."]}, "run_times": {"relaxation_and_ground_state": ["The learned potential PET-MAD, first guess at the structure, which DFT may not use (18 atoms): 14 s on 4 vCPUs (AMD EPYC).", "r²SCAN single point, 14 runs: from 9 s (18 atoms, 98 k-points, light settings) to 11 min (36 atoms, 50 k-points, spin-polarised, light settings) on 4 vCPUs, summing to 33 min.", "r²SCAN single point, 2 runs (36 atoms, 64 k-points, spin-polarised, light settings): 2.0 to 2.1 min each on 16 vCPUs (Intel Xeon).", "r²SCAN relaxation, 2 runs (18 atoms, 4 steps): 22 s (100 k-points) and 66 s (242 k-points) on 4 vCPUs (Intel Xeon).", "r²SCAN relaxation, 2 runs (36 atoms, 121 k-points, spin-polarised, 4 steps): 82 s to 3.1 min each on 16 vCPUs.", "r²SCAN single point with band energies (36 atoms, 121 k-points, bands at 38 k-points, spin-polarised): 58 s on 16 vCPUs (AMD EPYC).", "Together these used 4.9 vCPU-hours."]}}